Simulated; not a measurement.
{"formula": "Na2YTiS4", "space_group": "P2/m", "property": "band gap", "method": {"name": "HSE06, without phonons or spin–orbit coupling", "program": "dft", "known_error": "In our tests on 44 magnetic insulators of 3d metals, HSE06 missed the measured gap, mostly an edge of absorption, by 0.7 eV on average, and was usually too wide."}, "notes": ["The least direct gap is taken within one spin.", "HSE06's band edges were sought on its k-mesh, at points where the ground state's bands lie at or near their edges, and where its own levels pointed to a narrower gap. So a place that symmetry doesn't fix is usually taken from those bands, and is only rough.", "HSE06 can hold up moments and open a false gap in a compound that is really a metal, as many with one d electron or a mixed valence are.", "Coordinates of k are in the reciprocal axes of the conventional cell.", "The remaining notes are on the crystal's structure and ground state.", "r²SCAN can choose the wrong magnetic order, or give one to a crystal that really has none."], "caution": "The crystal's structure or ground state is in some doubt; see the notes after the results.", "values": {"band_gap_eV": 1.66, "gap_type": "indirect", "valence_top_at": "near k = (0.5, 0.23, 0)", "conduction_bottom_at": "zone-boundary point k = (0.5, 0.5, −0.5)", "least_direct_gap_eV": 1.99, "least_direct_gap_at": "near k = (0.55, 0.35, −0.43)", "sizes_of_the_largest_moments_within_atomic_spheres_μB": {"Ti": 0.85}}, "structure": {"cell": {"a": 6.572, "b": 3.823, "c": 6.959, "beta": 108.43}, "sites": [["Na", "1a", 0, 0, 0], ["Na", "1e", 0.5, 0.5, 0], ["Y", "1f", 0, 0.5, 0.5], ["Ti", "1g", 0.5, 0, 0.5], ["S", "2m", 0.2602, 0, 0.7255], ["S", "2n", 0.2793, 0.5, 0.2855]], "relaxed_in": "r²SCAN", "starting_structure": "a calculated one from the Alexandria database"}, "ground_state": {"method": "r²SCAN", "program": "dft", "energy_above_hull_meV_per_atom": 46, "band_gap_eV": 0.09, "magnetic_order": "ferromagnetic", "kind_of_order_is_decided_in_this_method": false}, "notes_on_the_results": {"notes": ["Both edges belong to the majority spin.", "The remaining notes are on the crystal's structure and ground state.", "The magnetic order is undecided, since the lowest states are too close to rank with confidence.", "The gap depends on the order: in r²SCAN and on the same k-points, another state, with opposed spins and no net moment, has a gap that is 0.11 eV wider.", "Calculated moments can open a gap as narrow as this crystal's in one that is really a metal, as r²SCAN's do in TaSe₂, though a real gap may also be wider."]}, "run_times": {"this_property": ["HSE06 single point with band energies, 4 runs (8 atoms, 48 k-points, spin-polarised): from 17 s (bands at 15 k-points) to 65 s (bands at 8 k-points) on 16 vCPUs, summing to 2.3 min."]}}